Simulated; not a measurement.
{"formula": "Ti3TaN4", "space_group": "Pm-3m", "property": "surface energy and work function", "of": {"face": "(1 1 0)", "termination": "half a plane of Ti2N2, with TiTaN2 at 1.51 Å beneath it as cut"}, "method": {"name": "r²SCAN on a slab", "program": "dft", "known_error": "In our r²SCAN tests, work functions were 0.2 eV too low on average and up to 0.7 (37 faces of 16 crystals), and five elements' mean surface energies within 21% of measurement; compounds' are untested."}, "notes": ["The surface stress is rough: in our test on one face of a metal, it went from 0.8 to 1.9 N/m with the mesh and the thickness.", "The cut leaves half of one plane on each side, and a face that ends in a whole plane can have very different values.", "The cut breaks 30.9 Ti–Ti (3.03 Å), 23.2 Ti–N (2.14 Å), 23.2 Ti–Ta (3.03 Å) and 7.7 Ta–N (2.14 Å) bonds per nm², for the two new faces together.", "The slab is bare and stoichiometric. A learned potential (PET-OMat) chose its cut and starting positions, from which r²SCAN relaxed it. A reconstruction may have been missed, and no other thickness was tried.", "The values leave out spin–orbit coupling."], "structure": {"cell": {"a": 4.28}, "sites": [["Ti", "3c", 0, 0.5, 0.5], ["Ta", "1a", 0, 0, 0], ["N", "1b", 0.5, 0.5, 0.5], ["N", "3d", 0.5, 0, 0]], "relaxed_in": "r²SCAN", "starting_structure": "an ordered model of a disordered alloy, made by putting other elements into a structure from the Materials Project or the Crystallography Open Database and relaxing it with the learned potential PET-OMat", "slab": {"atoms": 32, "thickness_A": 12.1, "surface_cell": {"a": 4.28, "b": 6.05, "gamma": 90.0}}}, "values": {"surface_energy_J_per_m2": 2.22, "work_function_eV": 2.98, "tensile_surface_stress_averaged_over_directions_N_per_m": 3.2, "outer_atoms_move_out_from_slab_middle_A": {"Ti": -0.26, "N": -0.05}}, "ground_state": {"method": "r²SCAN", "program": "dft", "energy_above_hull_meV_per_atom": 64, "magnetic_order": "none"}, "run_times": {"this_property": ["The learned potential PET-OMat, first guess at the structure, which DFT may not use (8 atoms): 7 s on 4 vCPUs (Intel Xeon).", "The learned potential PET-OMat, screening and relaxations of candidate slabs, 3 runs (at most 112 atoms): from 30 s (1 face) to 56 s (7 faces) on 16 vCPUs, summing to 2.1 min.", "r²SCAN relaxation in a fixed cell, 4 runs (cell with vacuum): from 10 s (24 atoms, 81 k-points, 5 steps) to 88 s (48 atoms, 36 k-points, 6 steps) on 16 vCPUs (AMD EPYC), summing to 3.4 min.", "r²SCAN single point, 4 runs (cell with vacuum): from 11 s (24 atoms, 169 k-points) to 69 s (48 atoms, 78 k-points) on 16 vCPUs (AMD EPYC), summing to 3.1 min.", "r²SCAN single point, 3 runs (8 atoms): from 13 s (2,704 k-points) to 32 s (2,574 k-points) on 4 vCPUs (AMD EPYC), summing to 67 s.", "Together these used 2.4 vCPU-hours.", "These runs were for 4 cuts of its faces together."]}}